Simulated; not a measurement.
{"formula": "Sr2MgH6", "space_group": "P-3m1", "property": "self-trapping of a carrier as a small polaron", "of": {"carrier": "hole"}, "method": {"name": "r²SCAN supercell at one k-point, searched from several distortions in PBEsol, with the carrier's self-interaction avoided by taking its energy from an orbital of the distorted, neutral cell and its forces from a run with a twentieth of it", "program": "VASP 6.6.1, with our DFT code for the permittivities", "known_error": "In 34 cases in oxides and halides, of which only three were free holes, it agreed with measurement on whether a carrier traps itself."}, "notes": ["The remaining notes are on the crystal's structure and ground state.", "The gap in r²SCAN is typically 20 to 30% too narrow, by our tests."], "structure": {"cell": {"a": 5.471, "c": 4.187}, "sites": [["Sr", "2d", "1/3", "2/3", 0.2636], ["Mg", "1a", 0, 0, 0], ["H", "6i", 0.1767, 0.8233, 0.7652]], "relaxed_in": "r²SCAN", "starting_structure": "a calculated one from the Materials Project"}, "values": {"trapping_energy_eV": 0.0}, "ground_state": {"method": "r²SCAN", "program": "our DFT code", "energy_above_hull_meV_per_atom": 5, "magnetic_order": "none"}, "notes_on_the_results": {"notes": ["The supercell has 54 atoms, and its images lie 9.5 Å apart. In that cell, at one mean-value k-point, away from Γ, VASP relaxed eleven starting distortions with PBEsol, in which none bound the hole, and then the likeliest of them with r²SCAN. In r²SCAN, at that k-point, the undistorted cell's highest filled orbital is 90% on H and 7% on Mg, counting only what lies within spheres about the atoms.", "No self-trapped hole was found. From the likeliest starting structure it spread too far to count as localised in both functionals, even when the forces that it exerts on the atoms were artificially increased. So the trapping energy is given as 0. A large polaron, wider than the cell, isn't ruled out.", "A starting distortion around a single atom was calculated for H, and for no other element. A hole in a hydride may draw two H together, and its gain can differ by some tenths of an eV from pair to pair. At most the nearest few kinds of pair had a starting structure, so a lower state may have been missed."]}, "run_times": {"this_property": ["Our DFT code, r²SCAN single point (9 atoms, 150 k-points): 7 s on 4 vCPUs (Intel Xeon).", "Our DFT code, r²SCAN DFPT Γ-point phonons, permittivity and Born charges with their ground state (9 atoms, 150 k-points, further k-points of its own for the field's response): 10 s on 16 vCPUs (AMD EPYC).", "pydefect, finite-size charge corrections, 4 runs: 3 s each on 4 vCPUs (AMD EPYC), summing to 12 s."]}}